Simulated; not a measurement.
{"material": "amorphous SiO₂/largely crystalline HfO₂ with an oxide layer of 75% Al and 25% Ca", "family": "dipole layers between amorphous silica and largely crystalline hafnia", "design": {"dopant": "Ca", "codopant": "Al", "share": 75}, "added_cations_1e14_per_cm2": {"Al": 5.44, "Ca": 1.81}, "method": "Learned potentials made this structure. NEP89 quenched the two films, and PET-MAD relaxed them, and then, with every mass set to 25 u, melted the middle of the stack at 5000 K, held it at 3200 K for 4.5 ps, cooled it to 1400 K in 9 ps and then to 100 K, and relaxed it. r²SCAN at 500 eV (PAW, Γ point, dipole correction) then relaxed it for up to 12 steps, towards 0.12 eV/Å. Atoms tagged 0 stayed where the potentials put them, and those tagged 2 moved as one body. The undoped stacks' and crystalline oxides' values were calculated beforehand in the DFT code, with the same PAW files. A threshold shift is the vacuum step of a blank, which is the same stack with a layer of HfO₂, less this stack's.", "check_against_measurements": "This method missed its check: for six elements, differences between mean shifts were 0.32 V off, where 0.25 was allowed and predicting no change gives 0.44. That supports a large change's direction, and not its size. The other quantities are unchecked. Measured with Al alone, in other stacks: +40 mV for each 10¹⁴/cm² (Suarez-Segovia et al., IEEE Electron Device Letters), and +0.12 V for 0.56 nm of its oxide (Zheng et al., IEEE Transactions on Electron Devices, 2022). No measured shift was compared for Ca.", "limits": "There is no silicon channel, gate metal or fixed charge, and the layer was put at the interface by hand. The potentials have no explicit long-range electrostatics. PET-MAD's energies favour large dipoles more than r²SCAN's do, so it probably exaggerates differences between layers. The slab's free faces can set its gap. The melt's height is fixed by an assumed volume for each oxide, which the added thickness mostly repeats.", "note": "This is one small glass. Its step scatters from glass to glass by 0.6 to 1.2 V, depending on the layer, so only the mean of many is a prediction. A state's shares are as the DFT code divides it among the atoms, and another division would give other shares.", "zero_of_the_shifts": "The blank only adds HfO₂ to HfO₂, which should shift nothing, yet its vacuum step lies 0.26 ± 0.05 V from that of the stack with no layer, for an unknown cause. So the zero of these shifts is unsure by about that much, and those from the blank were mostly more negative than the measured ones. This layer's mean shift is negative from the blank and positive from the stack with no layer, so the calculation doesn't show which way it moves a threshold.", "threshold_shift_of_all_cells_V": {"mean": -0.211, "standard_error": 0.076, "cells": 126, "mean_from_the_stack_with_no_layer": 0.06}, "r2SCAN": {"vacuum_step_hafnia_less_silica_eV": -1.146, "slab_gap_eV": 3.745, "highest_filled_state_shares": {"O": 0.94, "Si": 0.0, "Hf": 0.03, "Al": 0.02, "Ca": 0.01}, "lowest_empty_state_shares": {"O": 0.4, "Si": 0.0, "Hf": 0.6, "Al": 0.0, "Ca": 0.0}, "threshold_shift_V": -0.708, "largest_force_left_eV_per_angstrom": 0.069, "dopants": {"Al": {"effective_coordination_number": 4.02, "oxygen_bond_angstrom": 1.771, "share_of_its_oxygens_on_Si": 0.26, "share_of_its_oxygens_on_Hf": 0.63}, "Ca": {"effective_coordination_number": 4.71, "oxygen_bond_angstrom": 2.351, "share_of_its_oxygens_on_Si": 0.5, "share_of_its_oxygens_on_Hf": 0.6}}, "Si_O_Si_bridges": 44, "oxygens_on_one_Si": 8, "O_O_bonds": 0}, "structure_from_the_learned_potentials": {"cell_angstrom": [10.5, 10.5, 29.0], "elements": "O O O O O O O O O O Si O O Si O Si O Si Si Si O O Si O Si Si O O O O O O O O O Si Si Si Si O O O O Si Si Si Si O O O O O O Si O Si Si Si O Si Si O O O Si O O O O O O O Hf O O Hf O O O Hf Hf O Hf O Hf Hf Hf Hf O Hf O O Hf O O O Hf Hf Hf O O O O O O O O O O O O Hf Hf O Hf Hf O O O Hf O O Hf O O O O O Hf O O O O O O Hf O O Hf O O O O Hf O O Al O Al O Ca Al Al O O O O Ca O O Al O Al", "tags": "0000001010011001100101110011100000010111111100110101001010111010101111111112112222111122112121221122222111122212112212111111212121221221221122221111111111111111111", "positions_angstrom": [[5.554, 1.892, 6.425], [6.562, 4.452, 5.917], [10.26, 9.547, 7.862], [0.335, 1.472, 8.981], [4.855, 10.169, 7.789], [3.696, 0.195, 5.449], [7.911, 3.789, 10.001], [0.95, 10.071, 5.536], [9.534, 8.134, 12.257], [6.982, 8.707, 7.89], [5.445, 3.518, 6.719], [3.087, 4.466, 17.831], [4.862, 0.662, 11.852], [2.313, 3.588, 6.353], [0.058, 5.784, 8.128], [3.559, 6.968, 9.687], [2.795, 5.602, 12.33], [0.138, 5.9, 6.513], [1.889, 1.726, 8.585], [3.744, 6.912, 12.47], [4.656, 7.613, 8.694], [1.995, 7.055, 9.242], [3.144, 7.478, 15.23], [6.928, 1.581, 10.809], [2.177, 0.62, 5.909], [10.296, 10.442, 9.191], [6.376, 4.022, 12.122], [2.434, 0.927, 12.441], [8.549, 2.827, 12.536], [8.821, 9.131, 5.832], [3.919, 3.954, 6.261], [5.776, 3.847, 8.309], [0.394, 7.495, 6.164], [2.238, 0.575, 7.517], [6.264, 9.827, 5.649], [6.26, 0.154, 11.244], [7.304, 8.705, 6.277], [3.858, 1.807, 12.416], [0.772, 5.992, 9.543], [10.18, 5.256, 12.646], [9.03, 10.059, 10.189], [6.313, 5.789, 10.183], [3.693, 7.765, 11.098], [2.88, 4.588, 11.047], [7.601, 5.665, 6.359], [6.919, 4.729, 9.113], [8.967, 9.636, 11.836], [6.958, 1.17, 14.622], [7.612, 5.646, 7.982], [3.828, 5.374, 9.959], [9.173, 5.46, 5.912], [0.554, 2.418, 11.464], [2.057, 3.175, 7.9], [10.387, 9.056, 6.32], [0.919, 10.23, 10.5], [5.102, 0.3, 6.305], [6.434, 5.651, 11.786], [5.566, 8.991, 8.655], [1.422, 4.682, 10.293], [1.48, 1.165, 11.112], [7.468, 2.987, 11.362], [7.103, 7.134, 5.822], [5.284, 6.375, 12.661], [1.957, 2.213, 5.486], [9.453, 6.512, 11.929], [1.336, 4.87, 6.003], [5.868, 9.603, 10.087], [7.862, 6.243, 12.183], [3.533, 3.211, 11.583], [10.036, 6.539, 10.412], [2.636, 1.559, 9.971], [7.351, 9.823, 12.122], [8.976, 1.204, 14.551], [0.054, 0.591, 15.574], [6.25, 6.518, 17.681], [1.342, 7.241, 22.019], [6.685, 9.21, 17.792], [9.693, 4.155, 18.567], [8.341, 5.875, 23.495], [10.092, 4.576, 23.124], [4.844, 1.992, 22.022], [4.844, 5.872, 23.491], [10.178, 5.935, 19.315], [8.317, 1.694, 19.87], [1.217, 3.138, 18.484], [5.034, 8.041, 17.782], [6.59, 9.825, 23.121], [6.594, 4.579, 23.122], [1.201, 3.491, 16.436], [6.596, 0.214, 19.345], [6.59, 8.352, 21.729], [1.269, 7.183, 19.865], [1.341, 1.99, 22.023], [10.216, 1.718, 17.99], [1.34, 8.681, 23.544], [8.34, 0.623, 23.498], [4.77, 3.103, 18.237], [10.121, 0.451, 19.483], [10.09, 9.826, 23.122], [3.093, 3.102, 21.737], [10.092, 3.102, 21.736], [8.339, 8.682, 23.541], [4.845, 3.432, 23.548], [4.554, 7.818, 15.872], [2.992, 1.916, 18.131], [4.9, 7.051, 19.875], [6.773, 3.895, 18.413], [4.838, 0.623, 23.494], [10.092, 8.352, 21.732], [3.092, 8.353, 21.732], [4.662, 9.737, 19.137], [8.341, 7.24, 22.016], [3.055, 5.82, 19.433], [9.747, 7.889, 17.729], [4.841, 7.24, 22.017], [3.093, 4.576, 23.124], [1.324, 1.704, 19.994], [1.342, 5.871, 23.492], [8.256, 10.002, 16.031], [6.472, 5.66, 19.412], [1.89, 8.399, 15.808], [4.688, 4.547, 19.682], [1.246, 8.092, 17.714], [3.113, 7.366, 18.068], [8.343, 3.433, 23.548], [1.386, 4.597, 19.82], [10.089, 5.823, 21.536], [8.564, 9.78, 19.14], [8.342, 1.99, 22.024], [4.953, 1.684, 19.826], [1.341, 3.43, 23.551], [3.084, 0.574, 21.537], [4.898, 0.085, 16.081], [3.092, 5.825, 21.537], [10.087, 0.574, 21.538], [3.105, 0.438, 19.432], [4.841, 8.68, 23.545], [6.589, 0.574, 21.537], [8.364, 2.765, 17.856], [1.381, 9.853, 18.837], [1.339, 0.622, 23.496], [6.593, 5.824, 21.534], [6.594, 3.103, 21.734], [3.09, 9.828, 23.122], [2.762, 5.918, 15.269], [4.456, 2.259, 13.818], [6.615, 0.243, 16.125], [2.485, 1.202, 15.219], [1.027, 2.068, 15.43], [8.433, 2.84, 15.914], [6.417, 3.33, 14.64], [10.234, 3.468, 12.611], [8.431, 9.016, 17.493], [0.051, 2.676, 14.117], [0.932, 6.024, 17.521], [9.721, 0.076, 12.929], [6.776, 1.314, 17.696], [1.407, 9.975, 14.118], [3.202, 7.899, 13.628], [8.317, 6.579, 19.846], [4.154, 1.515, 15.438], [4.896, 2.929, 16.269], [2.015, 5.042, 16.511]]}, "structure_after_r2SCAN": {"cell_angstrom": [10.5, 10.5, 29.0], "elements": "O O O O O O O O O O Si O O Si O Si O Si Si Si O O Si O Si Si O O O O O O O O O Si Si Si Si O O O O Si Si Si Si O O O O O O Si O Si Si Si O Si Si O O O Si O O O O O O O Hf O O Hf O O O Hf Hf O Hf O Hf Hf Hf Hf O Hf O O Hf O O O Hf Hf Hf O O O O O O O O O O O O Hf Hf O Hf Hf O O O Hf O O Hf O O O O O Hf O O O O O O Hf O O Hf O O O O Hf O O Al O Al O Ca Al Al O O O O Ca O O Al O Al", "tags": "0000001010011001100101110011100000010111111100110101001010111010101111111112112222111122112121221122222111122212112212111111212121221221221122221111111111111111111", "positions_angstrom": [[5.554, 1.892, 6.425], [6.562, 4.452, 5.917], [10.26, 9.547, 7.862], [0.335, 1.472, 8.981], [4.855, 10.169, 7.789], [3.696, 0.195, 5.449], [7.935, 3.792, 9.976], [0.95, 10.071, 5.536], [9.52, 8.118, 12.272], [6.982, 8.707, 7.89], [5.445, 3.518, 6.719], [3.16, 4.625, 17.875], [4.926, 0.722, 11.875], [2.313, 3.588, 6.353], [0.058, 5.784, 8.128], [3.569, 6.969, 9.704], [2.799, 5.634, 12.351], [0.138, 5.9, 6.513], [1.889, 1.726, 8.585], [3.786, 6.92, 12.493], [4.656, 7.613, 8.694], [2.002, 7.054, 9.26], [3.274, 7.592, 15.265], [6.982, 1.568, 10.762], [2.177, 0.62, 5.909], [10.296, 10.442, 9.191], [6.393, 3.983, 12.092], [2.494, 0.921, 12.445], [8.581, 2.822, 12.506], [8.821, 9.131, 5.832], [3.919, 3.954, 6.261], [5.776, 3.847, 8.309], [0.394, 7.495, 6.164], [2.238, 0.575, 7.517], [6.264, 9.827, 5.649], [6.29, 0.165, 11.234], [7.304, 8.705, 6.277], [3.899, 1.84, 12.448], [0.778, 5.99, 9.547], [10.198, 5.242, 12.65], [9.061, 10.053, 10.221], [6.318, 5.782, 10.19], [3.738, 7.761, 11.113], [2.879, 4.606, 11.074], [7.601, 5.665, 6.359], [6.919, 4.729, 9.113], [8.985, 9.633, 11.874], [6.985, 1.241, 14.69], [7.612, 5.646, 7.982], [3.833, 5.375, 9.983], [9.173, 5.46, 5.912], [0.595, 2.39, 11.493], [2.057, 3.175, 7.9], [10.387, 9.056, 6.32], [0.955, 10.228, 10.485], [5.102, 0.3, 6.305], [6.451, 5.618, 11.79], [5.566, 8.991, 8.655], [1.426, 4.682, 10.307], [1.527, 1.15, 11.118], [7.504, 2.974, 11.33], [7.103, 7.134, 5.822], [5.307, 6.331, 12.679], [1.957, 2.213, 5.486], [9.464, 6.496, 11.937], [1.336, 4.87, 6.003], [5.868, 9.611, 10.09], [7.879, 6.199, 12.191], [3.529, 3.229, 11.614], [10.043, 6.538, 10.419], [2.657, 1.565, 9.962], [7.367, 9.837, 12.132], [9.01, 1.208, 14.63], [0.132, 0.675, 15.647], [6.424, 6.795, 17.764], [1.45, 7.42, 22.065], [6.76, 9.462, 17.801], [9.796, 4.328, 18.594], [8.45, 6.054, 23.54], [10.2, 4.755, 23.169], [4.952, 2.171, 22.068], [4.952, 6.051, 23.537], [10.282, 6.098, 19.364], [8.426, 1.877, 19.907], [1.312, 3.309, 18.526], [5.126, 8.246, 17.838], [6.698, 10.004, 23.167], [6.703, 4.758, 23.168], [1.264, 3.639, 16.467], [6.689, 0.416, 19.408], [6.698, 8.531, 21.775], [1.371, 7.356, 19.906], [1.449, 2.169, 22.069], [10.312, 1.881, 18.028], [1.449, 8.86, 23.59], [8.448, 0.802, 23.544], [4.88, 3.278, 18.258], [10.226, 0.62, 19.525], [10.198, 10.005, 23.168], [3.201, 3.28, 21.783], [10.2, 3.281, 21.781], [8.447, 8.86, 23.587], [4.953, 3.611, 23.594], [4.675, 7.953, 15.92], [3.099, 2.088, 18.177], [5.004, 7.231, 19.917], [6.883, 4.108, 18.421], [4.946, 0.802, 23.539], [10.2, 8.531, 21.778], [3.2, 8.532, 21.777], [4.766, 9.919, 19.22], [8.449, 7.419, 22.062], [3.157, 5.987, 19.474], [9.856, 8.092, 17.78], [4.949, 7.419, 22.063], [3.201, 4.755, 23.17], [1.417, 1.884, 20.036], [1.451, 6.05, 23.538], [8.336, 10.178, 16.096], [6.585, 5.854, 19.45], [2.028, 8.525, 15.845], [4.8, 4.729, 19.696], [1.354, 8.269, 17.757], [3.217, 7.544, 18.122], [8.451, 3.612, 23.594], [1.485, 4.767, 19.87], [10.197, 6.002, 21.582], [8.647, 9.96, 19.194], [8.45, 2.168, 22.069], [5.053, 1.875, 19.875], [1.449, 3.609, 23.597], [3.192, 0.753, 21.583], [4.922, 0.248, 16.219], [3.2, 6.004, 21.583], [10.196, 0.753, 21.584], [3.206, 0.619, 19.483], [4.95, 8.859, 23.591], [6.697, 0.753, 21.583], [8.457, 2.94, 17.884], [1.49, 10.032, 18.887], [1.447, 0.8, 23.542], [6.702, 6.003, 21.58], [6.703, 3.282, 21.78], [3.198, 10.006, 23.168], [2.88, 6.036, 15.323], [4.504, 2.301, 13.845], [6.653, 0.373, 16.236], [2.528, 1.365, 15.264], [1.049, 2.191, 15.49], [8.505, 2.908, 15.947], [6.491, 3.389, 14.611], [10.258, 3.454, 12.616], [8.514, 9.184, 17.556], [0.069, 2.706, 14.144], [1.037, 6.2, 17.565], [9.73, 0.058, 12.989], [6.835, 1.522, 17.759], [1.489, 10.102, 14.194], [3.319, 7.948, 13.649], [8.431, 6.759, 19.903], [4.197, 1.658, 15.506], [4.972, 3.09, 16.282], [2.086, 5.19, 16.553]]}, "run_times": ["melt and quench of 2 cells with the learned potential PET-MAD, 64 runs (163 atoms): 1,989 to 5,285 s each on 4 vCPUs (AMD EPYC, Intel Xeon).", "r²SCAN relaxation, 127 runs (163 atoms): 100 to 832 s each on 16 vCPUs (AMD EPYC, Intel Xeon).", "HSE06 single point, 4 runs (163 atoms): 403 to 799 s each on 16 vCPUs (AMD EPYC, Intel Xeon)."]}